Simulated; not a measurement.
{"title": "Selective deposition: Mo(CO)₆ [hexacarbonylmolybdenum] on a layer of the inhibitor Si(nBu)(OH)₃ [butyltrihydroxysilane] on amorphous Al₂O₃ with 7.2 OH per nm²", "layer": {"each_molecule_binds_by": "Si(nBu)(OH)₃ + H* → SiC₄H₁₁O₂* + H₂O", "molecules_in_the_full_cell": 4, "molecules_per_nm2": 3.6, "note": "The layer is taken as given here, whether or not it would form and last at a process's temperature."}, "notation": "A star marks what is bound to the surface, and an inhibitor's group is written as its formula in square brackets.", "series": [{"series": "Selective deposition: Mo(CO)₆ [hexacarbonylmolybdenum] on a layer of Si(nBu)(OH)₃ [butyltrihydroxysilane] on each surface", "what_changes": "the surface"}, {"series": "Selective deposition: each precursor on a layer of Si(nBu)(OH)₃ [butyltrihydroxysilane] on amorphous Al₂O₃ with 7.2 OH per nm²", "what_changes": "the precursor"}, {"series": "Selective deposition: Mo(CO)₆ [hexacarbonylmolybdenum] on a layer of each inhibitor on amorphous Al₂O₃ with 7.2 OH per nm²", "what_changes": "the inhibitor"}], "method": {"slab": "The slab was cut from a glass that the learned potential PET-MAD-S 1.6 quenched from the melt, and that r²SCAN+rVV10 relaxed to zero stress. Its lower part is held, and carries three split water molecules. That potential placed the water, and annealed the slab, and r²SCAN+rVV10 then chose among several forms. Learned potentials proposed the layer's packing. For this record DFT relaxed all but the 52 held atoms of the slab's 179 (Al₃₆Si₄C₁₆H₅₄O₆₉), in a periodic cell of 10.36 by 10.70 Å at 90° (1.11 nm²) that is 32.5 Å high. Those atoms and that height are the full layer's.", "dft": "Plane-wave PAW DFT, with a cutoff of 540 eV (around which the plane waves fade out), the Γ point alone, Gaussian smearing of 0.01 eV and a dipole correction. Each gas is one molecule in a box, at the same cutoff. Structures were converged on r²SCAN+rVV10's own forces, to 0.05 eV/Å, or at worst 0.1, unless a doubt says otherwise, by our optimiser, in which a learned potential only chooses the next point. Each energy is then a single point with a search for lower electronic states, magnetic ones included. The values in HSE06-D3(BJ), optB88-vdW, rev-vdW-DF2 and ωB97M-V are such single points on r²SCAN+rVV10's structures, and not those methods' own minima or saddles.", "search": "The structures were proposed by the potential PET-MAD (PET-MAD-S 1.6, learned from r²SCAN without spin), with D3(BJ) added. For binding, the whole precursor was dropped on the layer from up to 30 starts, and the lowest were briefly annealed with the layer. A reaction's own start counts as bound too, unless the potential's way in to it has a hump that would hinder it. A lower start behind such a hump is noted, or listed as a reaction if it binds by over 1.8 eV. Each search's energies count from the lowest, in DFT, of a few forms of the layer alone, among them any lower one that it had itself made. These reactions were searched, unless a note says otherwise: up to three sorts with the face itself, at the roomiest places that the layer leaves, and the likeliest of a few sorts of attack on the inhibitor. For each, the precursor was lowered into the layer from up to 30 starts, held with its bonds half made, and annealed. The lowest structures were climbed to saddles, or scanned along those bonds. Where the top was low, the precursor was also drawn back out by stages, to look for a higher point on its way in. DFT then converged the best path's top and its products, but didn't follow the path between them. A saddle has a negative curvature in DFT along the reacting bonds, and may have soft unstable motions besides. Where none was reached, the top is a structure that springs held, without the springs' energy, which can lie above or below the true saddle. Where the way in has a top too, the values are for the one whose free energy at 500 K is estimated to be higher, and each rate takes whichever is higher by its own method and temperature. A second learned potential also annealed some of the best structures, and its structure is used where DFT found that clearly lower. A lower pose or path, or another reaction altogether, may exist.", "states": "All of these are r²SCAN+rVV10's, unless a key names another method. An atom's number is its place in the cell, and a bonded neighbour is any atom within about 1.3 times the sum of the covalent radii, which at a saddle can be a mere contact. Energies count from the surface before the step, with any arriving gas far away. A slab's gap and edges are those of the whole thin slab at its k-points, surface states and underside included, so they aren't the material's own. The dipole is the whole cell's, and is positive where its positive end is on top. The room above a site is the mean distance to the inhibitors' nearest heavy atom from points 1.5, 3 and 4.5 Å above it, each counted up to 6 Å. Positions are those of the precursor and the atoms that hold it, with the vacuum along +z.", "rates": "Rates are by transition-state theory, from each named method's energies on r²SCAN+rVV10's structures, with a value for each temperature. The spread is the range of the methods' logarithms. rev-vdW-DF2 and optB88-vdW are close kin, so their agreement shows little. Gases are ideal, with their translation, rigid rotation, symmetry number and spin. Calculated vibrations are r²SCAN+rVV10's harmonic ones, of the whole molecule and of the surface's light atoms that it engages. A small imaginary one counts as real, and any under 50 cm⁻¹ is raised to that. Estimated vibrations come from a rule of ours, which turns a gas's rigid motions into soft vibrations and is fitted to calculated ones, so their prefactors are only typical ones. On 919 calculated states, most of them outside that fit, it misses the free energy's thermal part by 12% on average (about 13-fold in a rate at 280 °C), and by far more with bulky ligands, so it's shifted to match a like calculated state where there is one. For a bulky precursor that is bonded or reacting on an insulator's layer, that shift instead comes from fits of ours to how tightly its structure is held, made on about 4,000 calculated states. With each face left out in turn, they miss those states' thermal part by 5% on average (about threefold in a rate at 250 °C). They're less sure in the most crowded states, and at a top that is no saddle. Every site is taken to cover 0.2 nm², to match the calculated one, to ignore its neighbours and to trap each molecule that strikes it while it's empty. Desorption follows from that by detailed balance. “At once” marks a constant over kT/h, about 10¹³ s⁻¹, where this theory fails and no spread is given. A reaction's rate is how fast an unreacted site is converted for good, if that were its only reaction. A product can fall back until its by-product leaves, or until a further step uses it up, which is assumed to take a second. Only the time that a site spends unreacted is counted, so a rate can exceed that step's. The rate includes the wait for a molecule, so it can't exceed the collisions, and methods that all reach that limit may still differ on the barrier. Tunnelling, other conformers and a weakly bound molecule's free gliding are left out, so the spread isn't the whole error. These are single steps on an ideal face, and not rates of growth."}, "known_errors": ["This method's transition states missed our check against measurements: r²SCAN+rVV10 put 18 of 19, mostly of small molecules on silicon and metals, lower against the gas than experiments do, and was off by 0.38 eV on average (76% of their mean size, or 3.7 decades in a rate at 250 °C), and rev-vdW-DF2 by 0.30 eV (59%). A second check judged r²SCAN+rVV10's mean errors by pass marks that we fixed beforehand. Its measurements are mostly of small molecules, and its desorptions mostly of weakly bound ones, near 200 K. The 55 free-energy barriers to desorption from metals were 22% off, mostly too high, which passes, but is no better than guessing one value for all (rev-vdW-DF2 was 30% off, mostly too low, and misses). Without Au and Ag r²SCAN+rVV10's error is 32%, which would miss. The 31 on bare oxides and graphite were 18% off, which passes (rev-vdW-DF2 was 29% off, and misses). The 20 prefactors of desorption were 1.5 decades off, mostly too high, which only just passes, but is no better than guessing one value for all. The 16 free-energy barriers to a first reaction on metals were 26% off, mostly too low, which misses (rev-vdW-DF2 was 26% off, mostly too low, and misses). The 14 free-energy barriers to a layer's decomposition on metals were 51% off, mostly too high, which misses, and is no better than guessing one value for all (rev-vdW-DF2 was 50% off, and misses). The worst was four times too high, in a perfect layer that left its fragments no free site, and 3 more layers gave no value. The 10 chances that a precursor reacts at a collision were 4.2 decades off, too high in 8, which misses, and is no better than guessing one value for all (rev-vdW-DF2 was 4.0 decades off, too high in 8, and misses). About half of those references are our estimates from the dose that saturates a face, whereas the calculation is for its best site. The 12 chances that H₂ or CH₄ reacts at a collision with a metal were 1.6 decades off, too high in 12, which passes (rev-vdW-DF2 was 1.0 decades off, too high in 10, and passes). The 43 full layers' densities were 27% off, which misses. On metals the outcome was right for 42 of 43 molecules that react on heating, and 18 of 27 that leave whole, which misses. Another 5 of its slowest cases hadn't ended. No rate was checked for a precursor of Mo, Ru or Hf, on a native oxide, or for any precursor on a layer.", "The layer is one packing in a small periodic cell, on an ideal slab, and a missing molecule repeats in every cell. A real layer has a range of gaps, and boundaries and dirt, and can spread aside to make room. A co-reactant can also change it, as by hydrolysing a silane's remaining ligands. So these numbers don't say whether a real film grows. No barrier in a layer has been checked against a measurement.", "Forty cases on layers were searched again, from another seed and with twice the effort. In r²SCAN+rVV10, 76 bound states moved by 0.06 eV on average (5% of the binding), and three were lower by 0.2 to 0.9 eV. 126 reactions' tops moved by 0.15 eV (13% of their mean distance from the gas's level): 12 were lower by 0.2 to 1.3 eV, and 14 higher by 0.2 to 1.0. So the fastest rate at 250 °C moved over a hundredfold on 17 of 75 faces. Both searches share their potentials and their rules for sites, and can miss the same path.", "Outside the rates, energies are electronic ones, extrapolated to no smearing, with no zero-point, thermal or entropy terms and no spin–orbit coupling. They hold for this slab and coverage, and the slab's size wasn't varied for this case.", "These are calculated steps on ideal slabs, and no forecast of whether or where a film grows, even where the methods agree. A rule that we built on such steps called 22 of 50 published cases of selective deposition rightly (44%), where always saying “no selectivity” gets 25.", "The Al₂O₃ slab isn't in its lowest form. The values here count from the slab as it was prepared, unless they say otherwise."], "doubts": ["This is one patch of 1.1 nm² of one glass, whose sites differ from each other and from other patches'."], "on_the_full_layer": {"the_layer_alone": {"room_above_the_roomiest_site_Å": 2.4, "gap_eV": {"r²SCAN+rVV10": 4.67, "HSE06-D3(BJ)": 5.73}, "band_edges_from_the_vacuum_eV": {"r²SCAN+rVV10": {"highest_filled": -6.36, "lowest_empty": -1.69}, "HSE06-D3(BJ)": {"highest_filled": -7.19, "lowest_empty": -1.46}}, "dipole_e_Å": 0.01}, "binding": {"value": {"quantity": "adsorption energy of the whole precursor, which is negative where it binds", "eV": {"r²SCAN+rVV10": -0.61, "HSE06-D3(BJ)": -0.64, "optB88-vdW": -0.83, "rev-vdW-DF2": -0.54, "ωB97M-V": -0.65}, "agreement": "The slab's 5 methods with dispersion agree on the sign, and span 0.29 eV, or 48% of r²SCAN+rVV10's value."}, "held_by": "no bond or hydrogen bond, going by distances", "shortest_distances_Å": {"its O to an inhibitor's H": 2.43}, "height_of_its_Mo_above_the_undisturbed_layer's_highest_heavy_atom_Å": 0.6, "bader_charge_of_the_bound_molecule_e": -0.03}, "reactions": [{"sort": "loss of its CO to the gas", "equation": "Mo(CO)₆ → Mo(CO)₅* + CO", "outcome": "DFT converged a saddle, which in the learned potential leads from the whole precursor to the products. On the way in between the inhibitors, the potential found no hump that lay above both its own top of the reaction and a level 1.1 eV under the gas.", "values": [{"quantity": "energy of the saddle, from the layer and the gas apart", "eV": {"r²SCAN+rVV10": 1.77, "HSE06-D3(BJ)": 1.88, "optB88-vdW": 1.51, "rev-vdW-DF2": 2.02, "ωB97M-V": 1.48}, "agreement": "The slab's 5 methods with dispersion agree on the sign, and span 0.54 eV, or 31% of r²SCAN+rVV10's value."}, {"quantity": "barrier, from the bound precursor to the saddle", "eV": {"r²SCAN+rVV10": 2.38, "HSE06-D3(BJ)": 2.52, "optB88-vdW": 2.34, "rev-vdW-DF2": 2.56, "ωB97M-V": 2.12}, "agreement": "The slab's 5 methods with dispersion span 0.44 eV, or 18% of r²SCAN+rVV10's value."}, {"quantity": "reaction energy with all the products on the surface, from the layer and the gas apart", "eV": {"r²SCAN+rVV10": 1.08, "HSE06-D3(BJ)": 1.2, "optB88-vdW": 0.87, "rev-vdW-DF2": 1.35, "ωB97M-V": 0.77}, "agreement": "The slab's 5 methods with dispersion agree on the sign, and span 0.58 eV, or 54% of r²SCAN+rVV10's value."}, {"quantity": "reaction energy with its last product in the gas, from the layer and the gas apart", "eV": {"r²SCAN+rVV10": 1.22, "HSE06-D3(BJ)": 1.33, "optB88-vdW": 1.06, "rev-vdW-DF2": 1.46, "ωB97M-V": 0.92}, "agreement": "The slab's 5 methods with dispersion agree on the sign, and span 0.54 eV, or 44% of r²SCAN+rVV10's value."}], "states": [{"state": "the reaction's top", "energy_eV": 1.77, "lengths_Å": {"Mo180–O71": 3.31, "Mo180–C181": 3.51}, "height_of_its_Mo_above_the_undisturbed_layer's_highest_heavy_atom_Å": -2.6, "other_changes_among_the_surface's_own_bonds": "Al88–O176 formed, and O71–Al88 parted", "bonded_neighbours_Å": {"O71": "H102 0.96, Al89 1.77", "Mo180": "C191 1.92, C185 2.04, C183 2.04, C189 2.05, C187 2.05", "C181": "O182 1.13"}, "bader_charges_e": {"O71": -1.42, "Mo180": 1.4, "C181": 1.17}, "gap_eV": {"r²SCAN+rVV10": 2.25, "HSE06-D3(BJ)": 3.01}, "dipole_e_Å": -0.28}, {"state": "the products on the surface", "energy_eV": 1.08, "lengths_Å": {"Mo180–O71": 2.41, "Mo180–C181": 4.93}, "height_of_its_Mo_above_the_undisturbed_layer's_highest_heavy_atom_Å": -3.4, "other_changes_among_the_surface's_own_bonds": "Al88–O176 formed, and O71–Al88 parted", "bonded_neighbours_Å": {"O71": "H102 0.97, Al89 1.80, Mo180 2.41", "Mo180": "C191 1.95, C185 2.03, C189 2.04, C183 2.04, C187 2.04, O71 2.41", "C181": "O182 1.13"}, "bader_charges_e": {"O71": -1.42, "Mo180": 1.46, "C181": 1.21}, "gap_eV": {"r²SCAN+rVV10": 2.89, "HSE06-D3(BJ)": 3.63}, "dipole_e_Å": -0.39}, {"state": "the surface without what leaves", "energy_eV": 1.22, "lengths_Å": {"Mo180–O71": 2.4}, "height_of_its_Mo_above_the_undisturbed_layer's_highest_heavy_atom_Å": -3.4, "other_changes_among_the_surface's_own_bonds": "Al88–O176 formed, and O71–Al88 parted", "bonded_neighbours_Å": {"O71": "H102 0.97, Al89 1.80, Mo180 2.40", "Mo180": "C191 1.95, C185 2.03, C189 2.04, C187 2.04, C183 2.04, O71 2.40"}, "bader_charges_e": {"O71": -1.42, "Mo180": 1.46}, "gap_eV": {"r²SCAN+rVV10": 2.91, "HSE06-D3(BJ)": 3.64}, "dipole_e_Å": -0.37}]}, {"sort": "an attack at a lone pair of the inhibitor's O", "equation": "[C₄H₁₁O₂Si]* + Mo(CO)₆ → [C₄H₁₁O₂Si]Mo(CO)₅* + CO", "outcome": "DFT converged a saddle, which in the learned potential leads from the whole precursor to the products. On the way in between the inhibitors, the potential found no hump that lay above both its own top of the reaction and a level 1.1 eV under the gas.", "values": [{"quantity": "energy of the saddle, from the layer and the gas apart", "eV": {"r²SCAN+rVV10": 0.82, "HSE06-D3(BJ)": 0.86, "optB88-vdW": 0.52, "rev-vdW-DF2": 0.96, "ωB97M-V": 0.72}, "agreement": "The slab's 5 methods with dispersion agree on the sign, and span 0.44 eV, or 54% of r²SCAN+rVV10's value."}, {"quantity": "barrier, from the bound precursor to the saddle", "eV": {"r²SCAN+rVV10": 1.43, "HSE06-D3(BJ)": 1.5, "optB88-vdW": 1.35, "rev-vdW-DF2": 1.5, "ωB97M-V": 1.37}, "agreement": "The slab's 5 methods with dispersion span 0.15 eV, or 10% of r²SCAN+rVV10's value."}, {"quantity": "reaction energy with all the products on the surface, from the layer and the gas apart", "eV": {"r²SCAN+rVV10": 0.23, "HSE06-D3(BJ)": 0.31, "optB88-vdW": -0.08, "rev-vdW-DF2": 0.38, "ωB97M-V": 0.09}, "agreement": "The slab's 5 methods with dispersion disagree on the sign, and span 0.46 eV, or 200% of r²SCAN+rVV10's value."}, {"quantity": "reaction energy with its last product in the gas, from the layer and the gas apart", "eV": {"r²SCAN+rVV10": 0.45, "HSE06-D3(BJ)": 0.41, "optB88-vdW": 0.2, "rev-vdW-DF2": 0.56, "ωB97M-V": 0.24}, "agreement": "The slab's 5 methods with dispersion agree on the sign, and span 0.36 eV, or 80% of r²SCAN+rVV10's value."}], "states": [{"state": "the reaction's top", "energy_eV": 0.82, "lengths_Å": {"Mo180–O176": 2.69, "Mo180–C181": 2.77}, "height_of_its_Mo_above_the_undisturbed_layer's_highest_heavy_atom_Å": -1.9, "bonded_neighbours_Å": {"O176": "H177 0.97, Si162 1.67", "Mo180": "C191 1.94, C185 2.01, C189 2.03, C183 2.06, C187 2.07", "C181": "O182 1.14"}, "bader_charges_e": {"O176": -1.48, "Mo180": 1.48, "C181": 1.12}, "gap_eV": {"r²SCAN+rVV10": 2.5, "HSE06-D3(BJ)": 3.21}, "dipole_e_Å": -0.47}, {"state": "the products on the surface", "energy_eV": 0.23, "lengths_Å": {"Mo180–O176": 2.34, "Mo180–C181": 4.06}, "height_of_its_Mo_above_the_undisturbed_layer's_highest_heavy_atom_Å": -2.0, "bonded_neighbours_Å": {"O176": "H177 0.98, Si162 1.68, Mo180 2.34", "Mo180": "C191 1.95, C189 2.02, C185 2.02, C183 2.05, C187 2.07, O176 2.34", "C181": "O182 1.13, Al89 2.34"}, "bader_charges_e": {"O176": -1.48, "Mo180": 1.48, "C181": 1.13}, "gap_eV": {"r²SCAN+rVV10": 2.78, "HSE06-D3(BJ)": 3.53}, "dipole_e_Å": -0.49}, {"state": "the surface without what leaves", "energy_eV": 0.45, "lengths_Å": {"Mo180–O176": 2.32}, "height_of_its_Mo_above_the_undisturbed_layer's_highest_heavy_atom_Å": -2.4, "bonded_neighbours_Å": {"O176": "H177 0.98, Si162 1.68, Mo180 2.32", "Mo180": "C191 1.95, C189 2.02, C185 2.02, C183 2.05, C187 2.06, O176 2.32"}, "bader_charges_e": {"O176": -1.48, "Mo180": 1.48}, "gap_eV": {"r²SCAN+rVV10": 2.84, "HSE06-D3(BJ)": 3.58}, "dipole_e_Å": -0.48}], "positions_Å": {"the reaction's top": "Si162 8.79 8.98 18.39; O176 7.61 7.94 18.94; H177 6.74 7.91 18.52; Mo180 7.10 6.21 20.94; C181 7.39 5.07 18.43; O182 7.11 4.05 18.00; C183 8.98 6.59 21.67; O184 10.02 6.70 22.14; C185 7.63 4.27 21.01; O186 7.83 3.15 21.22; C187 6.47 8.12 21.46; O188 6.16 9.11 21.93; C189 5.33 5.57 20.16; O190 4.41 5.09 19.69; C191 6.46 5.76 22.71; O192 6.06 5.49 23.76"}}], "rates": {"celsius": [150, 250, 350], "gas_pressure_Pa": 10, "log10_collisions_with_a_site_per_second": [4.2, 4.2, 4.1], "the_whole_molecule": {"vibrations": "estimated", "entropy_of_adsorption_J_per_mol_K_at_250_C_and_1_bar": -162, "desorption": {"log10_prefactor_per_second_at_250_C": 16.4, "arrhenius_activation_energy_eV_at_250_C": {"r²SCAN+rVV10": 0.5, "rev-vdW-DF2": 0.42, "optB88-vdW": 0.71, "HSE06-D3(BJ)": 0.52, "ωB97M-V": 0.53}, "log10_rate_constant_per_second": {"r²SCAN+rVV10": [10.5, 11.6, 12.4], "rev-vdW-DF2": [11.4, 12.3, 13.0], "optB88-vdW": [7.9, 9.6, 10.6], "HSE06-D3(BJ)": [10.1, 11.4, 12.2], "ωB97M-V": [10.0, 11.3, 12.1], "spread": [3.5, 2.7, 2.4]}}, "log10_share_of_sites_taken_if_it_did_not_react": {"r²SCAN+rVV10": [-6.3, -7.5, -8.3], "rev-vdW-DF2": [-7.2, -8.2, -8.9], "optB88-vdW": [-3.7, -5.4, -6.5], "HSE06-D3(BJ)": [-5.9, -7.2, -8.0], "ωB97M-V": [-5.8, -7.1, -8.0], "spread": [3.5, 2.8, 2.4]}}, "reactions": [{"equation": "Mo(CO)₆ → Mo(CO)₅* + CO", "vibrations": "estimated", "over_its_transition_state_from_the_bound_molecule": {"log10_prefactor_per_second_at_250_C": 11.7, "log10_rate_constant_per_second": {"r²SCAN+rVV10": [-16.3, -11.0, -7.3], "rev-vdW-DF2": [-18.5, -12.7, -8.8], "optB88-vdW": [-15.8, -10.6, -7.0], "HSE06-D3(BJ)": [-18.1, -12.4, -8.5], "ωB97M-V": [-13.3, -8.5, -5.3], "spread": [5.2, 4.2, 3.5]}}, "log10_rate_per_site_per_second_if_it_were_the_only_reaction": {"r²SCAN+rVV10": [-22.6, -18.5, -15.6], "rev-vdW-DF2": [-25.6, -20.9, -17.7], "optB88-vdW": [-19.6, -16.0, -13.5], "HSE06-D3(BJ)": [-24.0, -19.6, -16.5], "ωB97M-V": [-19.1, -15.7, -13.2], "spread": [6.5, 5.2, 4.5]}}, {"equation": "[C₄H₁₁O₂Si]* + Mo(CO)₆ → [C₄H₁₁O₂Si]Mo(CO)₅* + CO, where the inhibitor's group is in square brackets", "vibrations": "calculated and estimated", "over_its_transition_state_from_the_bound_molecule": {"log10_prefactor_per_second_at_250_C": 11.6, "arrhenius_activation_energy_eV_at_250_C": {"r²SCAN+rVV10": 1.41, "rev-vdW-DF2": 1.48, "optB88-vdW": 1.33, "HSE06-D3(BJ)": 1.48, "ωB97M-V": 1.35}, "log10_rate_constant_per_second": {"r²SCAN+rVV10": [-5.2, -2.0, 0.2], "rev-vdW-DF2": [-6.0, -2.7, -0.4], "optB88-vdW": [-4.2, -1.2, 0.9], "HSE06-D3(BJ)": [-6.0, -2.7, -0.4], "ωB97M-V": [-4.5, -1.4, 0.7], "spread": [1.8, 1.5, 1.3]}}, "log10_reverse_rate_constant_per_second": {"r²SCAN+rVV10": [5.7, 7.0, 7.9], "rev-vdW-DF2": [5.9, 7.1, 8.0], "optB88-vdW": [5.6, 6.9, 7.8], "HSE06-D3(BJ)": [6.2, 7.4, 8.2], "ωB97M-V": [5.2, 6.6, 7.6], "spread": [1.0, 0.8, 0.6]}, "desorption_of_its_by_product": "at once", "log10_chance_that_a_colliding_molecule_reacts_before_it_leaves": {"r²SCAN+rVV10": [-15.7, -13.7, -12.2], "rev-vdW-DF2": [-17.4, -15.0, -13.4], "optB88-vdW": [-12.1, -10.8, -9.8], "HSE06-D3(BJ)": [-16.2, -14.0, -12.5], "ωB97M-V": [-14.5, -12.7, -11.4], "spread": [5.3, 4.2, 3.6]}, "log10_rate_per_site_per_second_if_it_were_the_only_reaction": {"r²SCAN+rVV10": [-11.5, -9.5, -8.1], "rev-vdW-DF2": [-13.2, -10.9, -9.3], "optB88-vdW": [-7.9, -6.6, -5.7], "HSE06-D3(BJ)": [-12.0, -9.9, -8.4], "ωB97M-V": [-10.3, -8.6, -7.3], "spread": [5.3, 4.3, 3.6]}}]}}, "on_the_layer_with_one_molecule_missing": {"the_layer_alone": {"room_above_the_roomiest_site_Å": 3.1, "gap_eV": {"r²SCAN+rVV10": 4.51, "HSE06-D3(BJ)": 5.43}, "band_edges_from_the_vacuum_eV": {"r²SCAN+rVV10": {"highest_filled": -6.81, "lowest_empty": -2.29}, "HSE06-D3(BJ)": {"highest_filled": -7.5, "lowest_empty": -2.06}}, "dipole_e_Å": -0.34}, "binding": {"value": {"quantity": "adsorption energy of the whole precursor, which is negative where it binds", "eV": {"r²SCAN+rVV10": -0.82, "HSE06-D3(BJ)": -0.92, "optB88-vdW": -1.1, "rev-vdW-DF2": -0.72, "ωB97M-V": -0.88}, "agreement": "The slab's 5 methods with dispersion agree on the sign, and span 0.38 eV, or 46% of r²SCAN+rVV10's value."}, "held_by": "no bond or hydrogen bond, going by distances", "shortest_distances_Å": {"its O to an inhibitor's Si": 3.37}, "height_of_its_Mo_above_the_undisturbed_layer's_highest_heavy_atom_Å": -2.3, "bader_charge_of_the_bound_molecule_e": -0.04, "notes_on_the_results": {"doubts": ["The search met a form of the layer that lies 0.23 eV below the one that it was given, and its energies count from that."]}}, "reactions": [{"sort": "loss of its CO to the gas", "equation": "Mo(CO)₆ → Mo(CO)₅* + CO", "outcome": "DFT converged a saddle, which in the learned potential leads from the whole precursor to the products. On the way in between the inhibitors, the potential found no hump that lay above both its own top of the reaction and a level 1.1 eV under the gas.", "values": [{"quantity": "energy of the saddle, from the layer and the gas apart", "eV": {"r²SCAN+rVV10": 0.76, "HSE06-D3(BJ)": 0.73, "optB88-vdW": 0.52, "rev-vdW-DF2": 1.04, "ωB97M-V": 0.57}, "agreement": "The slab's 5 methods with dispersion agree on the sign, and span 0.52 eV, or 68% of r²SCAN+rVV10's value."}, {"quantity": "barrier, from the bound precursor to the saddle", "eV": {"r²SCAN+rVV10": 1.58, "HSE06-D3(BJ)": 1.65, "optB88-vdW": 1.62, "rev-vdW-DF2": 1.76, "ωB97M-V": 1.44}, "agreement": "The slab's 5 methods with dispersion span 0.32 eV, or 20% of r²SCAN+rVV10's value."}, {"quantity": "reaction energy with all the products on the surface, from the layer and the gas apart", "eV": {"r²SCAN+rVV10": 0.65, "HSE06-D3(BJ)": 0.63, "optB88-vdW": 0.45, "rev-vdW-DF2": 0.98, "ωB97M-V": 0.46}, "agreement": "The slab's 5 methods with dispersion agree on the sign, and span 0.53 eV, or 82% of r²SCAN+rVV10's value."}, {"quantity": "reaction energy with its last product in the gas, from the layer and the gas apart", "eV": {"r²SCAN+rVV10": 0.6, "HSE06-D3(BJ)": 0.54, "optB88-vdW": 0.4, "rev-vdW-DF2": 0.82, "ωB97M-V": 0.42}, "agreement": "The slab's 5 methods with dispersion agree on the sign, and span 0.42 eV, or 70% of r²SCAN+rVV10's value."}], "states": [{"state": "the reaction's top", "energy_eV": 0.76, "lengths_Å": {"Mo163–O100": 2.98, "Mo163–C164": 3.12}, "height_of_its_Mo_above_the_undisturbed_layer's_highest_heavy_atom_Å": -4.3, "bonded_neighbours_Å": {"O100": "H101 0.97, Al84 1.87, Al75 2.05", "Mo163": "C174 1.93, C170 2.02, C172 2.02, C166 2.06, C168 2.09", "C164": "O165 1.13"}, "bader_charges_e": {"O100": -1.47, "Mo163": 1.41, "C164": 1.18}, "gap_eV": {"r²SCAN+rVV10": 2.57, "HSE06-D3(BJ)": 3.3}, "dipole_e_Å": -0.55}, {"state": "the products on the surface", "energy_eV": 0.65, "lengths_Å": {"Mo163–O100": 2.49, "Mo163–C164": 3.71}, "height_of_its_Mo_above_the_undisturbed_layer's_highest_heavy_atom_Å": -4.7, "bonded_neighbours_Å": {"O100": "H101 0.97, Al84 1.88, Al75 2.20, Mo163 2.49", "Mo163": "C174 1.95, C172 2.01, C170 2.02, C166 2.06, C168 2.08, O100 2.49", "C164": "O165 1.13"}, "bader_charges_e": {"O100": -1.45, "Mo163": 1.44, "C164": 1.22}, "gap_eV": {"r²SCAN+rVV10": 2.82, "HSE06-D3(BJ)": 3.55}, "dipole_e_Å": -0.64}, {"state": "the surface without what leaves", "energy_eV": 0.6, "lengths_Å": {"Mo163–O100": 2.4}, "height_of_its_Mo_above_the_undisturbed_layer's_highest_heavy_atom_Å": -4.8, "bonded_neighbours_Å": {"O100": "H101 0.97, Al84 1.89, Al75 2.07, Mo163 2.40", "Mo163": "C174 1.96, C170 2.02, C172 2.03, C166 2.04, C168 2.06, O100 2.40"}, "bader_charges_e": {"O100": -1.46, "Mo163": 1.46}, "gap_eV": {"r²SCAN+rVV10": 2.66, "HSE06-D3(BJ)": 3.39}, "dipole_e_Å": -0.65}], "notes_on_the_results": {"doubts": ["The search met a form of the layer that lies 0.23 eV below the one that it was given, and its energies count from that."]}}, {"sort": "an attack at a lone pair of the inhibitor's O", "equation": "[C₄H₁₁O₂Si]* + Mo(CO)₆ → [C₄H₁₁O₂Si]Mo(CO)₅* + CO"}], "rates": {"celsius": [150, 250, 350], "gas_pressure_Pa": 10, "log10_collisions_with_a_site_per_second": [4.2, 4.2, 4.1], "the_whole_molecule": {"vibrations": "estimated", "entropy_of_adsorption_J_per_mol_K_at_250_C_and_1_bar": -162, "desorption": {"log10_prefactor_per_second_at_250_C": 16.4, "arrhenius_activation_energy_eV_at_250_C": {"r²SCAN+rVV10": 0.71, "rev-vdW-DF2": 0.6, "optB88-vdW": 0.99, "HSE06-D3(BJ)": 0.81, "ωB97M-V": 0.76}, "log10_rate_constant_per_second": {"r²SCAN+rVV10": [7.9, 9.6, 10.7], "rev-vdW-DF2": [9.2, 10.6, 11.5], "optB88-vdW": [4.6, 6.9, 8.4], "HSE06-D3(BJ)": [6.8, 8.6, 9.9], "ωB97M-V": [7.3, 9.1, 10.2], "spread": [4.6, 3.7, 3.1]}}, "log10_share_of_sites_taken_if_it_did_not_react": {"r²SCAN+rVV10": [-3.7, -5.4, -6.6], "rev-vdW-DF2": [-5.0, -6.5, -7.4], "optB88-vdW": [-0.5, -2.7, -4.3], "HSE06-D3(BJ)": [-2.6, -4.5, -5.8], "ωB97M-V": [-3.1, -4.9, -6.1], "spread": [4.5, 3.8, 3.1]}}, "reactions": [{"equation": "Mo(CO)₆ → Mo(CO)₅* + CO", "vibrations": "calculated and estimated", "over_its_transition_state_from_the_bound_molecule": {"log10_prefactor_per_second_at_250_C": 11.5, "log10_rate_constant_per_second": {"r²SCAN+rVV10": [-7.1, -3.6, -1.2], "rev-vdW-DF2": [-9.2, -5.3, -2.6], "optB88-vdW": [-7.6, -4.0, -1.5], "HSE06-D3(BJ)": [-8.0, -4.2, -1.7], "ωB97M-V": [-5.5, -2.2, 0.0], "spread": [3.7, 3.1, 2.6]}}, "log10_rate_per_site_per_second_if_it_were_the_only_reaction": {"r²SCAN+rVV10": [-10.9, -9.0, -7.7], "rev-vdW-DF2": [-14.3, -11.8, -10.0], "optB88-vdW": [-8.2, -6.7, -5.8], "HSE06-D3(BJ)": [-10.5, -8.7, -7.5], "ωB97M-V": [-8.6, -7.2, -6.2], "spread": [6.1, 5.1, 4.2]}}, {"equation": "[C₄H₁₁O₂Si]* + Mo(CO)₆ → [C₄H₁₁O₂Si]Mo(CO)₅* + CO, where the inhibitor's group is in square brackets", "vibrations": "calculated and estimated", "over_its_transition_state_from_the_bound_molecule": {"log10_prefactor_per_second_at_250_C": 12.3, "arrhenius_activation_energy_eV_at_250_C": {"r²SCAN+rVV10": 1.52, "rev-vdW-DF2": 1.51, "optB88-vdW": 1.5, "HSE06-D3(BJ)": 1.62, "ωB97M-V": 1.51}, "log10_rate_constant_per_second": {"r²SCAN+rVV10": [-5.8, -2.4, 0.0], "rev-vdW-DF2": [-5.7, -2.2, 0.1], "optB88-vdW": [-5.6, -2.2, 0.2], "HSE06-D3(BJ)": [-7.0, -3.3, -0.8], "ωB97M-V": [-5.7, -2.2, 0.1], "spread": [1.4, 1.1, 1.0]}}, "log10_reverse_rate_constant_per_second": {"r²SCAN+rVV10": [7.9, 8.8, 9.5], "rev-vdW-DF2": [8.4, 9.3, 9.8], "optB88-vdW": [8.2, 9.1, 9.7], "HSE06-D3(BJ)": [8.0, 8.9, 9.5], "ωB97M-V": [6.7, 7.9, 8.7], "spread": [1.7, 1.4, 1.1]}, "log10_chance_that_a_colliding_molecule_reacts_before_it_leaves": {"r²SCAN+rVV10": [-13.8, -12.0, -10.7], "rev-vdW-DF2": [-14.9, -12.9, -11.5], "optB88-vdW": [-10.2, -9.0, -8.2], "HSE06-D3(BJ)": [-13.8, -11.9, -10.7], "ωB97M-V": [-13.0, -11.3, -10.1], "spread": [4.7, 3.9, 3.3]}, "log10_rate_per_site_per_second_if_it_were_the_only_reaction": {"r²SCAN+rVV10": [-9.6, -7.8, -6.6], "rev-vdW-DF2": [-10.7, -8.7, -7.3], "optB88-vdW": [-6.1, -4.9, -4.1], "HSE06-D3(BJ)": [-9.6, -7.8, -6.6], "ωB97M-V": [-8.8, -7.2, -6.0], "spread": [4.6, 3.8, 3.2]}}]}}, "run_times": ["annealing of the layer with the learned potential PET-MAD and D3(BJ), 2 runs (162 to 179 atoms): 579 to 658 s each on 16 vCPUs (AMD EPYC, Intel Xeon).", "search for the precursor's poses on the layer with the learned potential PET-MAD and D3(BJ), 2 runs (175 to 192 atoms): 934 to 1,031 s each on 16 vCPUs (AMD EPYC, Intel Xeon).", "search for the precursor's reaction in the layer with the learned potential PET-MAD and D3(BJ), 4 runs (175 to 192 atoms): 2,839 to 3,880 s each on 16 vCPUs (AMD EPYC, Intel Xeon).", "r²SCAN+rVV10 relaxation of a molecule in the DFT code, with the learned potential PET-MAD choosing the steps, 2 runs (2 to 13 atoms): 14 to 85 s each on 8 vCPUs (AMD EPYC).", "r²SCAN+rVV10 single point of a molecule in the DFT code, with a search for lower electronic states, 2 runs (2 to 13 atoms): 18 to 46 s each on 8 vCPUs (AMD EPYC).", "r²SCAN+rVV10 relaxation, with the learned potential PET-MAD choosing the steps, 20 runs (162 to 192 atoms): 23 to 280 s each on 16 vCPUs (AMD EPYC, Intel Xeon).", "anneals by molecular dynamics, and relaxations with a learned potential, and not DFT, 6 runs (175 to 192 atoms): 45 to 149 s each on one shared H100.", "r²SCAN+rVV10 single point, with a search for lower electronic states, 16 runs (162 to 192 atoms): 50 to 91 s each on 16 vCPUs (AMD EPYC).", "r²SCAN+rVV10 search for a saddle in the DFT code, with the learned potential PET-MAD choosing the steps, 6 runs (175 to 192 atoms): 110 to 254 s each on 16 vCPUs (AMD EPYC, Intel Xeon).", "rev-vdW-DF2 single point, with a search for lower electronic states, 2 runs (162 to 179 atoms): 49 to 51 s each on 16 vCPUs (AMD EPYC).", "optB88-vdW single point, with a search for lower electronic states, 2 runs (162 to 179 atoms): 51 to 58 s each on 16 vCPUs (AMD EPYC, Intel Xeon).", "HSE06-D3(BJ) single point, with a search for lower electronic states, 2 runs (162 to 179 atoms): 157 to 172 s each on 16 vCPUs (AMD EPYC).", "ωB97M-V single point, with a search for lower electronic states, 2 runs (162 to 179 atoms): 562 to 596 s each on 16 vCPUs (AMD EPYC).", "rev-vdW-DF2 single point of a molecule in the DFT code, with a search for lower electronic states, 2 runs (2 to 13 atoms): 12 to 25 s each on 8 vCPUs (AMD EPYC).", "optB88-vdW single point of a molecule in the DFT code, with a search for lower electronic states, 2 runs (2 to 13 atoms): 10 to 25 s each on 8 vCPUs (AMD EPYC).", "HSE06-D3(BJ) single point of a molecule in the DFT code, with a search for lower electronic states (13 atoms): 9 s on one H200.", "ωB97M-V single point of a molecule in the DFT code, with a search for lower electronic states (13 atoms): 17 s on one H200.", "HSE06-D3(BJ) single point of a molecule in the DFT code, with a search for lower electronic states (2 atoms): 11 s on 8 vCPUs (AMD EPYC).", "ωB97M-V single point of a molecule in the DFT code, with a search for lower electronic states (2 atoms): 28 s on 8 vCPUs (AMD EPYC).", "rev-vdW-DF2 single points on 7 structures in the DFT code, with a search for lower electronic states, 2 runs (175 to 192 atoms): 296 to 384 s each on 16 vCPUs (AMD EPYC).", "optB88-vdW single points on 7 structures in the DFT code, with a search for lower electronic states, 2 runs (175 to 192 atoms): 308 to 391 s each on 16 vCPUs (AMD EPYC).", "HSE06-D3(BJ) single points on 7 structures in the DFT code, with a search for lower electronic states, 2 runs (175 to 192 atoms): 1,468 to 1,485 s each on 16 vCPUs (AMD EPYC).", "ωB97M-V single points on 7 structures in the DFT code, with a search for lower electronic states, 2 runs (175 to 192 atoms): 5,941 to 6,091 s each on 16 vCPUs (AMD EPYC).", "r²SCAN+rVV10 force constants by finite differences in the DFT code, 6 runs (162 to 192 atoms): 75 to 2,130 s each on 16 vCPUs (AMD EPYC, Intel Xeon).", "r²SCAN+rVV10 force constants by finite differences in the DFT code (13 atoms): 432 s on 8 vCPUs (AMD EPYC)."]}